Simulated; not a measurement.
{"formula": "Ba2LaAlTe5", "space_group": "Cmc2_1", "property": "spin–orbit splittings at the band edges", "method": {"name": "r²SCAN with spin–orbit coupling", "program": "dft", "known_error": "In our tests on 11 semiconductors with no atom heavier than tellurium, r²SCAN's split-off energies were typically 5% under the measured ones (in Carrier and Wei, arXiv:cond-mat/0403409), while its gaps are usually too narrow, and its spin splittings have had only one test against measurement (Sakano et al., arXiv:1205.3005)."}, "notes": ["The bands, and so the gap, were made self-consistent with spin–orbit coupling, with no atom moved.", "The remaining notes are on the crystal's structure and ground state.", "The gap in r²SCAN+rVV10 is typically 20 to 30% too narrow, by our tests.", "With spin–orbit coupling a gap in r²SCAN+rVV10 is usually too narrow, so it needn't be nearer the real one than the gap without."], "caution": "Some of these results are doubtful; see the notes after them.", "structure": {"cell": {"a": 4.556, "b": 20.293, "c": 14.33}, "sites": [["Ba", "4a", 0, 0.1202, 0], ["Ba", "4a", 0, 0.1218, 0.3522], ["La", "4a", 0, 0.2001, 0.6579], ["Al", "4a", 0, 0.442, 0.268], ["Te", "4a", 0, 0.0348, 0.6665], ["Te", "4a", 0, 0.299, 0.0056], ["Te", "4a", 0, 0.3159, 0.3202], ["Te", "4a", 0, 0.3533, 0.6757], ["Te", "4a", 0, 0.4977, 0.9256]], "relaxed_in": "r²SCAN+rVV10", "starting_structure": "a calculated one from the Alexandria database"}, "values": {"r²SCAN_gap_without_the_coupling_eV": 1.36, "r²SCAN_gap_with_the_coupling_eV": 1.16, "valence_top_at": "Γ", "conduction_bottom_at": "Γ", "valence_spin_splitting_meV": 0, "valence_spin_splitting_coefficient_α_eV_Å": 0.15, "conduction_spin_splitting_meV": 0, "conduction_spin_splitting_coefficient_α_eV_Å": 0.29}, "ground_state": {"method": "r²SCAN+rVV10", "program": "dft", "energy_above_hull_meV_per_atom": 14, "magnetic_order": "none"}, "notes_on_the_results": {"notes": ["Without the coupling, the valence edge at Γ has three levels within 167 meV. With it, the second pair of levels there lies 147 meV lower than the first, and the third 329 meV lower. The closest fit to one threefold level has a split-off energy of 225 meV. That doesn't count as a value, since without the coupling another level lies only 133 meV beyond them, and may be among those pairs.", "Without the coupling, the conduction edge isn't a threefold level that lies clear of the other bands, so it gets no split-off energy.", "Spins at the valence edge: the band's two branches lie within 1 meV of each other. Near Γ they part by 2αk, with a linear coefficient α of 0.15 eV Å along [0 1 0], 0.07 along [1 0 0], and next to nothing at right angles to both. The spins mix Rashba's pattern with Dresselhaus's. Their component along any one axis makes up at most 87% of their squared length, with each direction of k weighted by its splitting squared. But the spin–orbit field that splits the branches keeps less to one axis than the spins do, since they follow it more fully along some axes than along others. The field's share, which is the largest α² over the sum of α² along α's three principal axes, is 81%, and counts as the overall share. Rashba's pattern makes up 17% of the spins' squared length, with the same weights.", "Spins at the conduction edge: the band's two branches lie within 1 meV of each other. Near Γ they part by 2αk, with a linear coefficient α of 0.29 eV Å along [1 0 0], 0.05 along [0 1 0], and next to nothing at right angles to both. The spins keep mostly to one axis, along [0 1 0]. Their component along it makes up 97% of their squared length, with each direction of k weighted by its splitting squared. Rashba's pattern makes up 68% of the spins' squared length, with the same weights."]}, "run_times": {"this_property": ["r²SCAN single point (18 atoms, 20 k-points): 24 s on 4 vCPUs (AMD EPYC).", "r²SCAN single point (18 atoms, 81 k-points): 17 s on 16 vCPUs (AMD EPYC).", "r²SCAN single point with band energies (18 atoms, 20 k-points, bands at 26 k-points): 16 s on 16 vCPUs (AMD EPYC).", "r²SCAN single point with band energies (18 atoms, 20 k-points, bands at 9 k-points): 43 s on 4 vCPUs (AMD EPYC).", "r²SCAN+SOC single point with band energies (18 atoms, 20 k-points, with a search for the band edges over many further k-points): 2.4 min on 16 vCPUs (AMD EPYC).", "Together these used 52 vCPU-minutes."]}}